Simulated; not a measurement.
{"formula": "MnN", "space_group": "Fm-3m", "property": "dilute substitutional solute", "of": {"solute": "La", "on_the_site_of": "Mn"}, "method": {"name": "r²SCAN supercell, relaxed in a fixed cell and corrected for its strain", "program": "dft", "known_error": "In pure non-magnetic metals, plain r²SCAN missed 22 measured heats of solution by 0.13 eV on average and up to 0.5, 32 changes of volume by 0.6 Å³ and up to 3.8, with transition metals' the worst, and 18 bindings with a vacancy by 0.07 eV and up to 0.2, and all three heats at saturation were 0.3 to 0.7 eV too high; no compound was checked; no magnet was checked in this functional."}, "notes": ["One atom of La took the place of one of Mn in an antiferromagnetic supercell of 72 atoms that repeats every 9.3 Å, and the atoms were relaxed in the fixed cell.", "The remaining notes are on the crystal's structure and ground state.", "r²SCAN can give a metal moments that are too large, or that the real one lacks, and can choose the wrong order.", "r²SCAN's large moments on Mn made several metals' volumes over 5% too large in our tests."], "caution": "The crystal's structure or ground state is in some doubt; see the notes after the results.", "values": {"replaces": "Mn", "heat_of_solution_from_its_element_eV": 0.45, "chemical_potential_of_the_replaced_atom_for_that_heat_from_its_element_eV": -0.57, "heat_of_solution_at_saturation_eV": 3.26, "change_of_volume_Å3_per_solute_atom": 20.3}, "structure": {"cell": {"a": 4.188}, "sites": [["Mn", "4a", 0, 0, 0], ["N", "4b", 0.5, 0.5, 0.5]], "relaxed_in": "r²SCAN", "starting_structure": "a calculated one from the Materials Project"}, "ground_state": {"method": "r²SCAN", "program": "dft", "energy_above_hull_meV_per_atom": 0, "magnetic_order": "antiferromagnetic"}, "notes_on_the_results": {"notes": ["Its heat of solution on Mn is 0.45 eV, counted from double hcp La (space group P6_3/mmc). By these energies the host can't form from its gas at 1000 K and 1 bar, so that is in the growth that needs the least of it, with a chemical potential, counted from the element at 0 K, of −0.57 eV for Mn, in equilibrium with solid Mn₃N₂ from the Materials Project. At saturation the heat on Mn is 3.26 eV, with chemical potentials, counted from the elements at 0 K, of −2.81 eV for La and −0.57 eV for Mn, in equilibrium with solid Mn₃N₂ from the Materials Project and solid LaMnN₂ from our own calculations. That heat depends on how stable solid LaMnN₂ really is, for which only a predicted structure was used. The higher the heat at saturation, the less dissolves there. The other elements' sites weren't calculated, and may be cheaper.", "Relaxing moves the nearest atoms: 6 N by 0.24 Å outwards. The La stays on the site, and as nearest neighbours has 6 N at 2.31 to 2.34 Å. By the cell's stress and the host's bulk modulus, each atom of La would swell the crystal by 20.3 Å³, or 221% of a mean atom's volume. For the fixed cell's strain, 0.26 eV has been taken off its energy there. For a large misfit, larger cells changed the heats by up to 0.2 eV in our three tests, and may change them by more. The La itself has next to no moment. The cell has a net moment of 5.44 μB.", "No site between the atoms was calculated. The cell was relaxed again after the La had been pushed 0.3 Å off its place, so that no symmetry could hold it. That gained no more than 0.02 eV. A lower form may still have been missed. Zero-point motion and the entropy of vibrations are left out.", "The remaining notes are on the crystal's structure and ground state.", "In its magnetic order, a distortion strains the crystal by up to 1.0%, which is averaged out in the structure that is given."]}, "run_times": {"this_property": ["Choice of a supercell: 3 s on 16 vCPUs (AMD EPYC).", "r²SCAN single point (4 atoms, 4,320 k-points, spin-polarised): 32 s on 16 vCPUs (AMD EPYC).", "r²SCAN single point, 2 runs (4 atoms, 4,320 k-points, spin-polarised): 4 s each on one H100 GPU.", "r²SCAN single point (72 atoms, 240 k-points, spin-polarised): 6.1 min on 16 vCPUs (AMD EPYC).", "r²SCAN relaxation in a fixed cell, 3 runs (72 atoms, 3×3×3 k-mesh, spin-polarised): from 71 s (6 steps) to 2.2 min (5 steps) on 16 vCPUs (AMD EPYC), summing to 4.6 min.", "Together these used 3.0 vCPU-hours and 8 s of an H100.", "Its runs, timed or not, include those on the perfect crystal, but not any shared ones behind its elements' energies and its competing phases."]}}